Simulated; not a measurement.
{"formula": "Y2Nb4Zn3C3", "space_group": "C2/c", "property": "electric field gradients and quadrupole couplings", "method": {"name": "r²SCAN", "program": "dft", "known_error": "In our tests on 74 crystals, 83 quadrupole couplings of various elements lay typically 10% from the measured ones, and within 25% four times in five, though small ones can be far off."}, "notes": ["The gradients are for atoms at rest. Vzz is the tensor's principal value of largest size. A coupling is the size of eQVzz/h, for the isotope's tabulated quadrupole moment Q (Stone, IAEA, INDC(NDS)-0833, 2021). A site's number counts its element's sites in the structure's order."], "caution": "Some of these results are doubtful; see the notes after them.", "structure": {"cell": {"a": 9.713, "b": 5.618, "c": 14.287, "beta": 103.38}, "sites": [["Y", "8f", 0.0407, 0.0808, 0.8833], ["Nb", "8f", 0.1097, 0.4063, 0.0803], ["Nb", "8f", 0.228, 0.4203, 0.4196], ["Zn", "4e", 0, 0.4247, 0.25], ["Zn", "8f", 0.2462, 0.1605, 0.2518], ["C", "4c", 0.25, 0.25, 0], ["C", "8f", 0.0867, 0.2608, 0.4999]], "relaxed_in": "r²SCAN", "starting_structure": "a calculated one from the Open Quantum Materials Database"}, "values": {"sites": {"Y": {"Vzz_1e21_V_per_m2": 7.95, "asymmetry": 0.18}, "Nb1": {"Vzz_1e21_V_per_m2": 2.72, "asymmetry": 0.79, "Vzz_axis": "at 49° to its shortest bond (to C)", "isotope": "93Nb", "quadrupole_coupling_size_MHz": 21.0, "highest_NQR_line_MHz": 3.32}, "Nb2": {"Vzz_1e21_V_per_m2": 2.94, "asymmetry": 0.93, "Vzz_axis": "at 49° to its shortest bond (to C)", "isotope": "93Nb", "quadrupole_coupling_size_MHz": 22.8, "highest_NQR_line_MHz": 3.51}, "Zn1": {"Vzz_1e21_V_per_m2": -6.49, "asymmetry": 0.33, "isotope": "67Zn", "quadrupole_coupling_size_MHz": 19.1, "highest_NQR_line_MHz": 5.62}, "Zn2": {"Vzz_1e21_V_per_m2": -6.2, "asymmetry": 0.46, "isotope": "67Zn", "quadrupole_coupling_size_MHz": 18.3, "highest_NQR_line_MHz": 5.28}, "C1": {"Vzz_1e21_V_per_m2": 1.26, "asymmetry": 0.2}, "C2": {"Vzz_1e21_V_per_m2": -0.78, "asymmetry": 0.11}}}, "ground_state": {"method": "r²SCAN", "program": "dft", "energy_above_hull_meV_per_atom": 29, "magnetic_order": "none"}, "notes_on_the_results": {"notes": ["By Löwdin's projections, Nb1's d orbitals hold 4.26 electrons, and dxy + dx²−y² − (dxz + dyz)/2 − dz² is +0.02, with z along the axis of Vzz; Nb2's d orbitals hold 4.27 electrons, and dxy + dx²−y² − (dxz + dyz)/2 − dz² is +0.03, with z along the axis of Vzz. These counts move charge from anions to cations, so they compare only between sites with like neighbours, and to about 0.03 electron. A positive imbalance makes Vzz more positive, but uneven p orbitals, which aren't counted, often outweigh it.", "At Y, Zn1, Zn2, C1 and C2, a coarser mesh of k-points may change the gradient by up to a quarter, or by 0.04 × 10²¹ V/m² where it is small.", "Where the asymmetry is near 1, Vzz's sign and axis say little."]}, "run_times": {"this_property": ["r²SCAN single point with electric field gradients, 2 runs (24 atoms): 26 s (243 k-points) and 49 s (576 k-points) on 16 vCPUs (AMD EPYC).", "r²SCAN single point (24 atoms, 243 k-points): 25 s on 16 vCPUs (AMD EPYC).", "Together these used 27 vCPU-minutes."]}}